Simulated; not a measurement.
{"property": "formation energy and charge levels of a defect in a 2D semiconductor or insulator", "host": "monolayer MoS₂ (2H)", "formula": "MoS2", "defect": "Be on a site of Mo", "symbol": "Be_Mo", "series": ["Atoms on a site of Mo, in monolayer MoS₂, with what is put in changing", "Monolayers with Be on the site of a cation, with the host changing"], "method": "Plane-wave PAW DFT in our DFT code, on a free-standing monolayer that repeats only in its plane, with no symmetry and no vibrations. r²SCAN+rVV10 made 109 rough relaxations in a cell of 48 sites at one k-point, from different sites, remade bonds, random moves and net spins, and from the lowest neutral shapes among 120 relaxations in a learned potential. The search had no starts from the learned potential PET-MAD. In 3,051 other cases its starts gave a neutral form over 0.1 eV (4% of a typical gap) below the other first starts' in 1.0%, and such a form of another defect in 2.4%. That test covered only neutral states. r²SCAN+rVV10 relaxed the lowest few at each charge in the main cell of 108 sites at Γ, and HSE06, which has no dispersion here, relaxed the lowest few of those, and each charge's shape at the next. r²SCAN+rVV10 also tried HSE06's lowest. rev-vdW-DF2 relaxed only r²SCAN+rVV10's lowest, or failing that HSE06's. Each of these three functionals has its own lattice, which is held. Forces were brought under 0.025 eV/Å. The charges from −2 to +2 were tried. The screened hybrid is a single point on HSE06's structure. It is r²SCAN with a share of exact exchange that follows the sheet's calculated screening, from 6% at short range to 100% at long range. Spin–orbit coupling is only in the values that name it, which are single points with any moment along the normal. Each listed charge's lowest state in the main cell was tested by our DFT code's search for lower electronic states. A charged cell is corrected to a lone defect by our own form of the dielectric-slab correction (after Komsa and others, Phys. Rev. X 4, 031044), with r²SCAN+rVV10's static polarisabilities and the far atoms' potentials.", "lab_check_and_known_error": "This kind missed its lab check for levels, sites and ionisation energies, and passed it for the type of doping. The levels were measured by tunnelling in Mo and W dichalcogenides on substrates, while these sheets are free, and are themselves uncertain by 0.1 to 0.35 eV. With spin–orbit shifts added, HSE06's one-electron levels missed 21 measured depths by 0.30 eV on average (14% of the gap, against a mark of 10%), mostly by being shallower, and ordered 87% of clearly different pairs rightly. Its charge transition levels missed 12 by 0.29 eV (15%), the screened hybrid's by 0.27 (14%), and both ordered only 55% rightly. HSE06 had the measured type of doping in 24 of 26 cases, and the site, shape or spin in 10 of 14, some of them measured on thicker crystals, and two hosts' ionisation energies missed by 3% on average. Before doubtful measurements were set aside those were 25 of 29, 10 of 15 and, for three hosts, 6%. No formation energy was checked against a measurement. In r²SCAN+rVV10, and mostly in Mo and W dichalcogenides, a cell about twice as large moved formation energies and levels by 0.02 eV on average (under 1% of the mean energy or gap), though a shallow carrier's can move by 0.2. In that functional VASP repeated 49 formation energies to 0.02 eV on average (0.7% of their mean size), and 99 levels to under 0.01 eV (0.3% of the gap). In 59 cases from across this kind, a search with three times the starts found an HSE06 state that was over 0.1 eV lower (4% of a typical gap) at 10 of 195 charges, by up to 0.85 eV, though at none in a Mo or W dichalcogenide.", "definitions": "A defect counts as named while its guests stay near their sites and no other atom leaves its own by most of a bond. Other defects of the same atoms, such as swaps, weren't searched in full. Charge transition levels are thermodynamic, between the lowest shapes and spins found at each charge, and include the weakly screened energy of charging a sheet in vacuum. Of the band gaps, only the screened hybrid's and G₀W₀'s have that energy too, so a level just beyond another method's edge (a negative depth) can be inside a free sheet's gap. The screened hybrid's depths can be a few tenths of an eV too large, as its gap is mostly wider than G₀W₀'s and lacks spin–orbit coupling. A substrate or a dielectric would narrow the gap, and make donors and acceptors shallower. A carrier spreads over the cell if its mean weight on the outer half of the atoms is over 60% of that on all. A charge that is only such a carrier isn't counted, and a method that doesn't hold a charge has no value for its levels. A defect that is positive at mid-gap acts as a donor, and one that is negative as an acceptor, while a neutral one may still be a deep trap. There two charges are given where a level lies within 0.1 eV, and a neutral defect's spread carrier counts as given up. The screening length is 2π times the in-plane polarisability. One-electron levels are Kohn–Sham eigenvalues above that method's valence band, aligned by the far atoms with no charge correction. They're among the ten bands on either side of the last filled one, less those that spread over the cell. Without spin or spin–orbit coupling each holds two electrons. HSE06's solid reservoirs have r²SCAN+rVV10's cells, which are scaled to its own minimum unless they hold layers, chains or molecules. In a limit that is rich in one of the host's elements, the monolayer sets the other's, and no further compound is considered. A method in which the monolayer is unstable against its elements has no such limits. Heights count from the bent sheet, and nearest atoms are in Å from the defect's middle, with z along the normal. Moments are Hirshfeld's. A small v is a vacancy.", "notes": ["Be_Mo(0) has another spin within 0.05 eV in HSE06, so its spin is undecided.", "Be_Mo(-1) has another spin within 0.05 eV in HSE06, so its spin is undecided.", "Be_Mo(-2) has another spin within 0.05 eV in HSE06, so its spin is undecided.", "Be_Mo(-2) has opposed moments in HSE06, which favours them, so it may be a broken-symmetry stand-in for the true spin state. Its largest moment is 0.5 μB there, and 0.0 in r²SCAN+rVV10, where a search found a state only 7 meV lower, probably with moments.", "In HSE06 the level to the charge +2 lies well inside the valence band, and isn't listed."], "host_values": {"lattice_constants_Å": {"HSE06": [3.15], "r²SCAN+rVV10": [3.172], "rev-vdW-DF2": [3.17]}, "bonds_in_HSE06_Å": {"Mo–S": [2.39]}, "band_gap_eV": {"HSE06": 2.22, "screened hybrid": 2.75, "r²SCAN+rVV10": 1.77, "rev-vdW-DF2": 1.73, "r²SCAN+rVV10 with spin–orbit coupling": 1.73, "G₀W₀ from r²SCAN, on HSE06's structure": 2.49}, "valence_band_from_the_vacuum_eV": {"HSE06": -6.38, "screened hybrid": -6.66, "r²SCAN+rVV10": -6.16, "rev-vdW-DF2": -6.16, "r²SCAN+rVV10 with spin–orbit coupling": -6.12}, "static_screening_length_in_r²SCAN+rVV10_Å": 42.2, "formation_energy_eV_per_formula_unit": {"HSE06": -2.92, "r²SCAN+rVV10": -2.78, "rev-vdW-DF2": -2.68}}, "formation_energy_when_neutral_eV": {"from hcp Be and bcc Mo": {"HSE06": 5.15, "r²SCAN+rVV10": 4.74, "rev-vdW-DF2": 4.65}, "on the two limits": "They are lower bounds, since a guest's own compounds with the host's elements may form first, which can raise them by several eV.", "Mo-rich, with Be from hcp Be": {"HSE06": 5.15, "r²SCAN+rVV10": 4.74, "rev-vdW-DF2": 4.65}, "S-rich, with Be from hcp Be": {"HSE06": 2.23, "r²SCAN+rVV10": 1.97, "rev-vdW-DF2": 1.97}}, "charge_with_the_Fermi_level_at_mid_gap": {"HSE06": "0", "screened hybrid": "0", "r²SCAN+rVV10": "0", "rev-vdW-DF2": "0"}, "charges_stable_within_the_gap": {"HSE06": [1, 0, -1], "screened hybrid": [1, 0, -1, -2]}, "charge_transition_levels": [{"transition": "(+1/0)", "from_the_vacuum_eV": {"HSE06": -6.17, "screened hybrid": -6.14, "r²SCAN+rVV10": -6.1, "rev-vdW-DF2": -6.09, "r²SCAN+rVV10 with spin–orbit coupling": -6.1}, "above_the_valence_band_eV": {"HSE06": 0.2, "screened hybrid": 0.52, "r²SCAN+rVV10": 0.06, "rev-vdW-DF2": 0.07, "r²SCAN+rVV10 with spin–orbit coupling": 0.02}, "below_the_conduction_band_eV": {"HSE06": 2.02, "screened hybrid": 2.23, "r²SCAN+rVV10": 1.71, "rev-vdW-DF2": 1.66, "r²SCAN+rVV10 with spin–orbit coupling": 1.7}}, {"transition": "(0/-1)", "from_the_vacuum_eV": {"HSE06": -5.12, "screened hybrid": -5.11, "r²SCAN+rVV10": -5.11, "rev-vdW-DF2": -5.09, "r²SCAN+rVV10 with spin–orbit coupling": -5.11}, "above_the_valence_band_eV": {"HSE06": 1.26, "screened hybrid": 1.54, "r²SCAN+rVV10": 1.05, "rev-vdW-DF2": 1.07, "r²SCAN+rVV10 with spin–orbit coupling": 1.02}, "below_the_conduction_band_eV": {"HSE06": 0.96, "screened hybrid": 1.21, "r²SCAN+rVV10": 0.72, "rev-vdW-DF2": 0.66, "r²SCAN+rVV10 with spin–orbit coupling": 0.71}}, {"transition": "(-1/-2)", "from_the_vacuum_eV": {"HSE06": -4.11, "screened hybrid": -4.1, "r²SCAN+rVV10": -4.13, "rev-vdW-DF2": -4.33, "r²SCAN+rVV10 with spin–orbit coupling": -4.13}, "above_the_valence_band_eV": {"HSE06": 2.27, "screened hybrid": 2.56, "r²SCAN+rVV10": 2.03, "rev-vdW-DF2": 1.83, "r²SCAN+rVV10 with spin–orbit coupling": 1.99}, "below_the_conduction_band_eV": {"HSE06": -0.05, "screened hybrid": 0.19, "r²SCAN+rVV10": -0.26, "rev-vdW-DF2": -0.1, "r²SCAN+rVV10 with spin–orbit coupling": -0.26}}], "agreement_of_the_methods": "HSE06, r²SCAN+rVV10 and rev-vdW-DF2 agree on the sign of the formation energy from the elements, and span 0.50 eV, or 10% of the largest. HSE06, screened hybrid, r²SCAN+rVV10 and rev-vdW-DF2 agree on its charge at mid-gap. From the vacuum, the 4 functionals' (+1/0) levels span 0.08 eV, or 4% of HSE06's gap. From the vacuum, the 4 functionals' (0/-1) levels span 0.03 eV, or 1% of HSE06's gap. From the vacuum, the 4 functionals' (-1/-2) levels span 0.23 eV, or 10% of HSE06's gap.", "states": [{"charge": 1, "method": "HSE06", "net_spin_μB": 1, "structure": "One Be lies 1.25 Å along the normal and 0.05 Å sideways from a site of Mo, with 3 S at 2.01 (×2) and 2.03 Å. From it, that site's other neighbours are 3 S at 3.16 (×2) and 3.50 Å.", "largest_moments_μB": ["Mo 0.36", "Mo 0.36", "S 0.13"], "Bader_charges_e": ["Be +1.66"], "one_electron_levels_in_the_gap_eV": {"HSE06": ["0.17: up, filled, 61% on Mo, 38% on S", "1.00: up, empty, 56% on Mo, 43% on S", "1.04: up, empty, 59% on Mo, 38% on S", "0.97 (×2): down, empty, 57% on Mo, 42% on S", "1.34: down, empty, 61% on Mo, 37% on S"], "r²SCAN+rVV10 with spin–orbit coupling": ["0.16: filled", "0.52 (×2): empty", "0.56 (×2): empty", "0.79: empty"]}, "charge_correction_eV": 0.73, "nearest_atoms": ["Be 0.02 0.01 -1.32", "S -0.02 1.97 -1.76", "S 1.70 -1.00 -1.76", "S -1.72 -0.99 -1.59", "S 1.50 -0.88 1.33", "S -0.02 1.74 1.33", "S -1.72 -0.99 1.55", "Mo -1.56 2.76 -0.03", "Mo 1.61 -2.73 -0.03", "Mo 3.17 -0.01 -0.10", "Mo 1.58 2.75 -0.10", "Mo -3.23 -0.07 0.04", "Mo -1.67 -2.77 0.04", "S -3.16 1.77 -1.51", "S -0.05 -3.62 -1.51", "S 3.17 1.83 -1.62"]}, {"charge": 0, "method": "HSE06", "net_spin_μB": 2, "structure": "One Be lies 0.77 Å along the normal and 0.28 Å sideways from a site of Mo, with 4 S at 2.03, 2.11 (×2) and 2.20 Å. From it, that site's other neighbours are 2 S at 3.23 Å. The sheet bends by 0.2 Å across the cell.", "largest_moments_μB": ["Mo 0.42", "Mo 0.42", "Mo 0.38", "Mo 0.38", "S 0.10"], "Bader_charges_e": ["Be +1.65"], "one_electron_levels_in_the_gap_eV": {"HSE06": ["0.23: up, filled, 60% on Mo, 39% on S", "0.27: up, filled, 62% on Mo, 35% on S", "1.21: up, empty, 58% on Mo, 40% on S", "2.09: up, empty, 78% on Mo, 22% on S", "1.21: down, empty, 57% on Mo, 41% on S", "1.28: down, empty, 65% on Mo, 34% on S", "1.57: down, empty, 63% on Mo, 34% on S"], "r²SCAN+rVV10 with spin–orbit coupling": ["0.20: filled", "0.28: filled", "0.73 (×2): empty", "0.79: empty", "1.01: empty", "1.62: empty"]}, "nearest_atoms": ["Be 0.00 0.00 -0.83", "S 0.00 1.14 1.05", "S 0.00 1.73 -1.90", "S 1.62 -1.19 -1.49", "S -1.62 -1.19 -1.49", "S 1.72 -1.23 1.60", "S -1.72 -1.23 1.60", "Mo 1.59 2.47 -0.17", "Mo -1.59 2.47 -0.17", "Mo 1.66 -2.98 0.13", "Mo -1.67 -2.98 0.13", "Mo -3.24 -0.29 0.01", "Mo 3.23 -0.29 0.01", "S 3.20 1.51 -1.61", "S -3.20 1.51 -1.61"], "next_states_found": [{"higher_by_eV": {"HSE06": 0.0}, "net_spin_μB": 0, "structure": "One Be lies 0.78 Å along the normal and 0.27 Å sideways from a site of Mo, with 4 S at 2.03, 2.11 (×2) and 2.22 Å. From it, that site's other neighbours are 2 S at 3.23 Å. The sheet bends by 0.2 Å across the cell. Its moments are opposed (a broken-symmetry state), so this isn't a true gap between multiplets."}, {"higher_by_eV": {"HSE06": 0.1}, "net_spin_μB": 2, "structure": "One Be lies 1.15 Å along the normal from a site of Mo, with 3 S at 2.00 and 2.02 (×2) Å. From it, that site's other neighbours are 3 S at 3.06 and 3.25 (×2) Å."}]}, {"charge": -1, "method": "HSE06", "net_spin_μB": 3, "structure": "One Be lies 0.73 Å along the normal and 0.30 Å sideways from a site of Mo, with 4 S at 2.04, 2.11 (×2) and 2.21 Å. From it, that site's other neighbours are 2 S at 3.18 Å.", "largest_moments_μB": ["Mo 0.49", "Mo 0.49", "Mo 0.36", "Mo 0.36", "Mo 0.33", "Mo 0.33", "S 0.12"], "Bader_charges_e": ["Be +1.65"], "one_electron_levels_in_the_gap_eV": {"HSE06": ["0.41 (×2): up, filled, 57% on Mo, 40% on S", "0.63: up, filled, 56% on Mo, 43% on S", "2.11: up, empty, 78% on Mo, 22% on S", "0.28: down, filled, 80% on S, 18% on Mo", "1.50: down, empty, 63% on Mo, 35% on S", "1.56: down, empty, 61% on Mo, 37% on S", "1.84: down, empty, 62% on Mo, 36% on S"], "r²SCAN+rVV10 with spin–orbit coupling": ["0.24: filled", "0.37: filled", "0.43: filled", "0.61: filled", "1.00: empty", "1.05: empty", "1.29: empty"]}, "charge_correction_eV": 0.79, "nearest_atoms": ["Be 0.00 0.00 -0.79", "S 0.00 1.19 1.07", "S 0.00 1.72 -1.88", "S 1.58 -1.20 -1.49", "S -1.58 -1.20 -1.49", "S 1.69 -1.24 1.60", "S -1.69 -1.24 1.60", "Mo -1.58 2.48 -0.17", "Mo 1.58 2.48 -0.17", "Mo 1.62 -3.03 0.09", "Mo -1.62 -3.03 0.09", "Mo 3.21 -0.33 0.02", "Mo -3.21 -0.33 0.02", "S 3.18 1.48 -1.59", "S -3.18 1.48 -1.60"], "next_states_found": [{"higher_by_eV": {"HSE06": 0.02}, "net_spin_μB": 1, "structure": "One Be lies 0.75 Å along the normal and 0.31 Å sideways from a site of Mo, with 4 S at 2.04, 2.11 (×2) and 2.17 Å. From it, that site's other neighbours are 2 S at 3.22 Å. The sheet bends by 0.1 Å across the cell. Its moments are opposed (a broken-symmetry state), so this isn't a true gap between multiplets."}]}, {"charge": -2, "method": "HSE06", "net_spin_μB": 0, "structure": "One Be lies 0.72 Å along the normal and 0.29 Å sideways from a site of Mo, with 4 S at 2.04, 2.10, 2.12 and 2.15 Å and 1 Mo at 2.99 Å. From it, that site's other neighbours are 2 S at 3.12 and 3.23 Å.", "largest_moments_μB": ["Mo 0.49", "Mo -0.46", "Mo -0.30", "Mo 0.21", "S -0.18", "Mo 0.17", "S 0.05"], "Bader_charges_e": ["Be +1.66"], "one_electron_levels_in_the_gap_eV": {"HSE06": ["0.01: up, filled, 54% on Mo, 46% on S", "0.22: up, filled, 72% on S, 25% on Mo", "0.66: up, filled, 54% on Mo, 44% on S", "0.88: up, filled, 63% on Mo, 35% on S", "1.79: up, empty, 58% on Mo, 41% on S", "0.17: down, filled, 79% on S, 19% on Mo", "0.78: down, filled, 61% on Mo, 36% on S", "0.85: down, filled, 55% on Mo, 44% on S", "1.73: down, empty, 61% on Mo, 36% on S"], "r²SCAN+rVV10 with spin–orbit coupling": ["0.01 (×2): filled", "0.14 (×2): filled", "0.76 (×2): filled", "0.82 (×2): filled", "1.17 (×2): empty"]}, "charge_correction_eV": 3.11, "nearest_atoms": ["Be 0.00 0.00 -0.77", "S 0.99 -0.59 1.04", "S 1.48 -0.87 -1.88", "S -0.24 1.95 -1.50", "S -1.84 -0.80 -1.45", "S -0.22 2.06 1.57", "S -1.95 -0.92 1.64", "Mo 2.92 0.16 -0.17", "Mo 1.36 -2.62 -0.15", "Mo -1.79 2.90 0.09", "Mo -3.45 0.08 0.10", "Mo 1.36 2.92 0.00", "Mo -1.92 -2.64 0.05", "S -0.33 -3.50 -1.57", "S 2.90 2.02 -1.62"], "next_states_found": [{"higher_by_eV": {"HSE06": 0.01}, "net_spin_μB": 2, "structure": "One Be lies 0.71 Å along the normal and 0.29 Å sideways from a site of Mo, with 4 S at 2.04, 2.09, 2.13 and 2.17 Å and 1 Mo at 2.98 Å. From it, that site's other neighbours are 2 S at 3.07 and 3.24 Å."}, {"higher_by_eV": {"HSE06": 0.05}, "net_spin_μB": 0, "structure": "One Be lies 0.77 Å along the normal and 0.24 Å sideways from a site of Mo, with 4 S at 2.03 and 2.11 (×3) Å. From it, that site's other neighbours are 2 S at 3.19 Å. The sheet bends by 0.2 Å across the cell."}]}], "lowest_neutral_shapes_of_the_search": [{"method": "r²SCAN+rVV10, roughly, in the small cell", "above_the_lowest_eV": 0.0, "net_spin_μB": 2, "structure": "One Be lies 0.79 Å along the normal and 0.30 Å sideways from a site of Mo, with 4 S at 2.03, 2.12 (×2) and 2.20 Å. From it, that site's other neighbours are 2 S at 3.26 Å."}, {"method": "r²SCAN+rVV10, roughly, in the small cell", "above_the_lowest_eV": 0.07, "net_spin_μB": 2, "structure": "One Be lies 1.23 Å along the normal from a site of Mo, with 3 S at 1.99 and 2.01 (×2) Å. From it, that site's other neighbours are 3 S at 3.21, 3.29 and 3.31 Å."}, {"method": "r²SCAN+rVV10, roughly, in the small cell", "above_the_lowest_eV": 0.08, "net_spin_μB": 0, "structure": "One Be lies 1.22 Å along the normal and 0.07 Å sideways from a site of Mo, with 3 S at 2.00 (×2) and 2.03 Å. From it, that site's other neighbours are 3 S at 3.09 (×2) and 3.57 Å."}, {"method": "r²SCAN+rVV10, roughly, in the small cell", "above_the_lowest_eV": 0.69, "net_spin_μB": 2, "structure": "One S lies 1.21 Å inwards and 0.50 Å sideways from a site of S, with 1 S at 2.04 Å, 1 Be at 2.07 Å and 2 Mo at 2.35 Å. One Be lies 0.35 Å along the normal and 0.75 Å sideways from a site of Mo, with 5 S at 2.07, 2.10 (×2) and 2.40 (×2) Å and 2 Mo at 2.62 Å. From it, that site's other neighbours are 1 S at 3.33 Å. Those two sites are 2.40 Å apart."}], "run_times": ["r²SCAN+rVV10 single point in our DFT code (48 atoms): 16 s on 4 vCPUs (AMD EPYC).", "r²SCAN+rVV10 rough relaxations of the search, up to eight in turn, in our DFT code, 24 runs (48 atoms): 53 to 1,104 s each on 4 vCPUs (AMD EPYC 9755).", "relaxations with a learned potential, and not DFT (48 atoms): 8 s on one shared H100.", "r²SCAN+rVV10 single point in our DFT code, 7 runs (108 atoms): 25 to 111 s each on 16 vCPUs (AMD EPYC, AMD EPYC 9755, Intel Xeon 6975P-C).", "r²SCAN+rVV10 relaxation in our DFT code, 13 runs (108 atoms): 74 to 236 s each on 16 vCPUs (AMD EPYC 9755, Intel Xeon 6975P-C).", "HSE06 single point in our DFT code (108 atoms): 13 s on one H200.", "HSE06 relaxation in our DFT code, 17 runs (108 atoms): 12 to 30 s each on one H100.", "HSE06 search for a lower electronic state in our DFT code, 5 runs (108 atoms): 30 to 48 s each on one H100.", "r²SCAN+rVV10 search for a lower electronic state in our DFT code, 8 runs (108 atoms): 306 to 1,412 s each on 16 vCPUs (AMD EPYC 9755, Intel Xeon 6975P-C).", "screened hybrid single point in our DFT code (108 atoms): 22 s on one H200.", "screened hybrid single point with a search for a lower electronic state in our DFT code, 5 runs (108 atoms): 34 to 87 s each on one H100.", "rev-vdW-DF2 single point in our DFT code (108 atoms): 21 s on 16 vCPUs (AMD EPYC).", "rev-vdW-DF2 relaxation with a search for a lower electronic state in our DFT code, 5 runs (108 atoms): 85 to 327 s each on 16 vCPUs (AMD EPYC 9755, Intel Xeon 6975P-C).", "r²SCAN+rVV10 spin–orbit single point in our DFT code (108 atoms): 10 s on one H200.", "r²SCAN+rVV10 spin–orbit single point with a search for a lower electronic state in our DFT code, 5 runs (108 atoms): 15 to 58 s each on one H100."]}